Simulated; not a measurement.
{"material": "monolayer MoSe₂ on Sc(0001)", "family": "contacts to monolayer semiconductors", "design": {"channel": "MoSe2", "contact": "Sc", "face": null}, "system": "monolayer MoSe₂ on Sc(0001)", "channel": "MoSe₂", "contact": "Sc", "contact_structure": "hcp", "contact_face": "(0001)", "method": "One unstrained sheet on a slab of the contact, relaxed in r²SCAN+rVV10 by our DFT code, with 0.1 eV of Gaussian smearing, from a structure that the learned potential PET-MAD had chosen and relaxed. The free sheet's HSE06 band edges, with spin–orbit shifts from r²SCAN in VASP, are placed by the electrostatic potential at the sheet's innermost atoms. The values are the cells' weighted mean.", "check_against_measurements": {"summary": "Against published spectra of 18 monolayers on clean conductors (such as those of Bruix et al.), hole barriers were 0.20 eV off (root mean square, and 0.64 at worst), and the change from one channel to another 0.13 eV off, while three monolayer transistors' electron barriers (Xing et al. and Liu et al.) were 0.16 to 0.63 eV under the calculated ones. The change from one contact to another is much less sure: in those spectra it was 0.23 eV off, no better than predicting no change (0.20), and in devices, mostly of thicker flakes that were calculated as one sheet, it was 0.34 eV off against 0.42, a gain that rests on one laboratory's series, with only 5 of 14 large calculated changes measured at half their size or more. One more measured contact gave no result, as its relaxation didn't settle. A later comparison, with one spectrum each of MoSSe, WSSe, PtTe₂, phosphorene, arsenene and PbI₂ (such as that of Sakano et al.), was worse: their hole barriers were 0.38 eV off (0.73 for phosphorene), and a change of channel 0.41 eV, against 0.73 for predicting none. Beyond those, only the dichalcogenides of Mo and W, PtSe₂, InSe and GaSe were compared. The other properties, the metallic compounds and most of the other contacts weren't.", "properties": {"electron barrier": {"bar": "missed, with an error of 0.23 eV in a change of contact in spectra, against 0.20 for predicting no change, though it met the bar in devices and, over all the spectra, for a change of channel", "least_change_taken_as_resolved": "0.45 eV"}, "hole barrier": {"bar": "missed, with an error of 0.23 eV in a change of contact in spectra, against 0.20 for predicting no change, though it met the bar in devices and, over all the spectra, for a change of channel", "least_change_taken_as_resolved": "0.45 eV"}}, "failed": {"a barrier's change between two contacts, against spectra": "an error in a change of 0.23 eV, against a bar of 0.40 and 0.20 for predicting no change, though it beat that against devices"}}, "limits": "This is an ideal, clean and static contact to an undoped sheet, unlike a metal that is evaporated straight onto one. The free sheet's edges are moved rigidly, which leaves out the contact's screening of the gap and the mixing of their states. Barriers read from transistors can be far lower. Only pure Fe, Co and Ni have spin, and no charge density wave is looked for, though a contact's free top layer can relax into one. The sheet can shift one thin slab's work function by up to about 0.3 eV.", "caution": "Some of these results are doubtful; see the notes after them.", "definitions": "The electron barrier is the sheet's conduction edge less the Fermi level, and the hole barrier the Fermi level less its valence edge. The spacing is between the two facing planes of atoms. The work of separation parts the two without letting either relax.", "free_sheet": {"structure": "2H", "lattice_A": [3.304, 3.304], "ionisation_energy_eV": 5.622, "electron_affinity_eV": 3.817}, "values": {"electron_barrier_eV": 0.573, "hole_barrier_eV": 1.233, "work_function_of_slab_underside_eV": 3.677, "vacuum_level_change_on_adding_sheet_eV": 0.671, "rigid_work_of_separation_J_per_m2": 2.352, "spacing_between_outer_planes_A": 1.971}, "cells": [{"contact_thickness": "4 planes", "contact_strains": [-0.0047, -0.0047], "area_A2": 9.45, "weight": 0.5, "values": {"electron_barrier_eV": 0.576, "hole_barrier_eV": 1.23, "work_function_of_slab_underside_eV": 3.643, "vacuum_level_change_on_adding_sheet_eV": 0.708, "rigid_work_of_separation_J_per_m2": 2.349, "spacing_between_outer_planes_A": 1.971}, "largest_force_eV_per_A": 0.003, "structure_from_learned_potential": {"cell_A": [[3.304, 0.0, 0.0], [-1.652, 2.861, 0.0], [0.0, 0.0, 27.121]], "symbols": ["Mo", "Se", "Se", "Sc", "Sc", "Sc", "Sc"], "positions_A": [[1.647, 2.845, 18.468], [1.647, 4.751, 20.121], [1.65, 4.754, 16.714], [0.001, -0.01, 14.76], [0.0, 1.907, 12.15], [0.0, 0.0, 9.54], [0.0, 1.907, 7.0]]}, "structure_after_dft": {"cell_A": [[3.304, 0.0, 0.0], [-1.652, 2.861, 0.0], [0.0, 0.0, 27.121]], "symbols": ["Mo", "Se", "Se", "Sc", "Sc", "Sc", "Sc"], "positions_A": [[1.652, 2.858, 18.489], [1.652, 4.765, 20.134], [1.652, 4.765, 16.722], [-0.0, -0.003, 14.751], [0.0, 1.907, 12.121], [0.0, 0.0, 9.527], [0.0, 1.907, 7.005]]}}, {"contact_thickness": "5 planes", "contact_strains": [-0.0047, -0.0047], "area_A2": 9.45, "weight": 0.5, "values": {"electron_barrier_eV": 0.569, "hole_barrier_eV": 1.236, "work_function_of_slab_underside_eV": 3.711, "vacuum_level_change_on_adding_sheet_eV": 0.634, "rigid_work_of_separation_J_per_m2": 2.356, "spacing_between_outer_planes_A": 1.971}, "largest_force_eV_per_A": 0.004, "structure_from_learned_potential": {"cell_A": [[3.304, 0.0, 0.0], [-1.652, 2.861, 0.0], [0.0, 0.0, 29.77]], "symbols": ["Mo", "Se", "Se", "Sc", "Sc", "Sc", "Sc", "Sc"], "positions_A": [[1.649, 2.844, 21.116], [1.65, 4.749, 22.77], [1.653, 4.753, 19.363], [0.003, -0.011, 17.41], [0.0, 1.907, 14.801], [0.0, 0.0, 12.168], [0.0, 1.907, 9.539], [0.0, 0.0, 7.0]]}, "structure_after_dft": {"cell_A": [[3.304, 0.0, 0.0], [-1.652, 2.861, 0.0], [0.0, 0.0, 29.77]], "symbols": ["Mo", "Se", "Se", "Sc", "Sc", "Sc", "Sc", "Sc"], "positions_A": [[1.652, 2.859, 21.124], [1.652, 4.766, 22.77], [1.652, 4.766, 19.357], [0.0, -0.002, 17.386], [0.0, 1.907, 14.76], [0.0, 0.0, 12.174], [0.0, 1.907, 9.567], [0.0, 0.0, 7.025]]}}], "notes_on_the_results": {"notes": ["the sheet is bound by over 2 J/m², so mixed states probably fill its gap, and the barriers only say where the free sheet's edges would lie"]}, "run_times": ["starting structure from the learned potential PET-MAD, 2 runs (7 to 8 atoms): 15 to 18 s each on 16 vCPUs (AMD EPYC).", "r²SCAN+rVV10 relaxation in our DFT code, 2 runs (7 to 8 atoms): 16 to 41 s each on 16 vCPUs (AMD EPYC, Intel Xeon).", "r²SCAN+rVV10 single point in our DFT code, 2 runs (7 to 8 atoms): 14 to 26 s each on 16 vCPUs (AMD EPYC).", "r²SCAN+rVV10 single points on the whole and its two parts in our DFT code, 2 runs (7 to 8 atoms): 23 to 30 s each on 16 vCPUs (AMD EPYC)."]}